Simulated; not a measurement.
{"formula": "BiHfSbO6", "space_group": "P-31c", "property": "spin–orbit splittings at the band edges", "method": {"name": "r²SCAN with spin–orbit coupling", "program": "dft", "known_error": "In our tests on 11 semiconductors with no atom heavier than tellurium, r²SCAN's split-off energies were typically 5% under the measured ones (in Carrier and Wei, arXiv:cond-mat/0403409), while its gaps are usually too narrow, and its spin splittings have had only one test against measurement (Sakano et al., arXiv:1205.3005)."}, "notes": ["The bands, and so the gap, were made self-consistent with spin–orbit coupling, with no atom moved.", "The crystal has an inversion, which with time reversal keeps every level twofold, so no band's spins are split.", "The remaining notes are on the crystal's structure and ground state.", "With spin–orbit coupling a gap in r²SCAN is usually too narrow, so it needn't be nearer the real one than the gap without."], "values": {"r²SCAN_gap_without_the_coupling_eV": 2.72, "r²SCAN_gap_with_the_coupling_eV": 2.41, "valence_top_at": "Γ", "conduction_bottom_at": "Γ", "valence_spin_splitting_meV": 0, "valence_spin_splitting_coefficient_α_eV_Å": 0, "conduction_spin_splitting_meV": 0, "conduction_spin_splitting_coefficient_α_eV_Å": 0}, "structure": {"cell": {"a": 5.406, "c": 9.839}, "sites": [["Bi", "2b", 0, 0, 0], ["Hf", "2c", "1/3", "2/3", 0.25], ["Sb", "2d", "2/3", "1/3", 0.25], ["O", "12i", 0.0133, 0.3714, 0.6392]], "relaxed_in": "r²SCAN", "starting_structure": "a calculated one from the Alexandria database"}, "ground_state": {"method": "r²SCAN", "program": "dft", "energy_above_hull_meV_per_atom": 78, "magnetic_order": "none"}, "notes_on_the_results": {"notes": ["Without the coupling, neither edge is a threefold level that lies clear of the other bands, so no split-off energy is given.", "The remaining notes are on the crystal's structure and ground state.", "Without spin–orbit coupling, a wide gap in r²SCAN of an oxide of Bi is typically within about 10% of the measured edge of absorption."]}, "run_times": {"this_property": ["r²SCAN+SOC single point with band energies (18 atoms, 48 k-points, with a search for the band edges over many further k-points): 15 s on 16 vCPUs (AMD EPYC)."]}}